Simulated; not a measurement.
{"formula": "K2Ga2Se3", "space_group": "C2/m", "property": "electric field gradients and quadrupole couplings", "method": {"name": "r²SCAN+rVV10", "program": "dft", "known_error": "In our tests on 74 crystals, 83 quadrupole couplings of various elements lay typically 10% from the measured ones, and within 25% four times in five, though small ones can be far off."}, "notes": ["The gradients are for atoms at rest. Vzz is the tensor's principal value of largest size. A coupling is the size of eQVzz/h, for the isotope's tabulated quadrupole moment Q (Stone, IAEA, INDC(NDS)-0833, 2021). A site's number counts its element's sites in the structure's order.", "The remaining notes are on the crystal's structure and ground state.", "The gap in r²SCAN+rVV10 is typically 20 to 30% too narrow, by our tests."], "caution": "Some of these results are doubtful; see the notes after them.", "values": {"sites": {"K1": {"Vzz_1e21_V_per_m2": -2.5, "asymmetry": 0.07, "isotope": "39K", "quadrupole_coupling_size_MHz": 3.65, "highest_NQR_line_MHz": 1.83}, "K2": {"Vzz_1e21_V_per_m2": -1.3, "asymmetry": 0.31, "isotope": "39K", "quadrupole_coupling_size_MHz": 1.9, "highest_NQR_line_MHz": 0.965}, "K3": {"Vzz_1e21_V_per_m2": -1.95, "asymmetry": 0.23, "isotope": "39K", "quadrupole_coupling_size_MHz": 2.84, "highest_NQR_line_MHz": 1.43}, "Ga": {"Vzz_1e21_V_per_m2": -8.02, "asymmetry": 0.03, "Vzz_axis": "towards a neighbouring Ga", "isotope": "69Ga", "quadrupole_coupling_size_MHz": 33.2, "highest_NQR_line_MHz": 16.6}, "Se1": {"Vzz_1e21_V_per_m2": -20.8, "asymmetry": 0.84}, "Se2": {"Vzz_1e21_V_per_m2": -21.2, "asymmetry": 0.78}}}, "structure": {"cell": {"a": 7.063, "b": 12.217, "c": 9.221, "beta": 104.64}, "sites": [["K", "2a", 0, 0, 0], ["K", "2d", 0, 0.5, 0.5], ["K", "4g", 0, 0.345, 0], ["Ga", "8j", 0.0446, 0.1683, 0.636], ["Se", "4i", 0.2242, 0, 0.7409], ["Se", "8j", 0.2379, 0.1784, 0.2511]], "relaxed_in": "r²SCAN+rVV10", "starting_structure": "a calculated one from the Open Quantum Materials Database"}, "ground_state": {"method": "r²SCAN+rVV10", "program": "dft", "energy_above_hull_meV_per_atom": 0, "magnetic_order": "none"}, "notes_on_the_results": {"notes": ["By Löwdin's projections, Ga's p orbital along the axis of Vzz holds 0.75 electrons, and the two across it 0.53 each on average. These counts move charge from anions to cations, so they compare only between sites with like neighbours, and to about 0.03 electron. In our tests such counts followed large changes of a gradient, but not always those of about 10%.", "Where the asymmetry is near 1, Vzz's sign and axis say little."]}, "run_times": {"this_property": ["r²SCAN+rVV10 single point with electric field gradients (14 atoms, 96 k-points): 14 s on 16 vCPUs (Intel Xeon).", "r²SCAN+rVV10 single point (14 atoms, 96 k-points): 15 s on 16 vCPUs (AMD EPYC).", "Together these used 7.7 vCPU-minutes."]}}